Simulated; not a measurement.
{"material": "amorphous SiO₂/largely crystalline HfO₂ with an oxide layer of 50% Eu and 50% Lu, at 10.9×10¹⁴ cations/cm²", "family": "thinner and thicker dipole layers between amorphous silica and largely crystalline hafnia", "design": {"dopant": "Eu", "codopant": "Lu", "share": 50, "cations": 12}, "added_cations_1e14_per_cm2": {"Eu": 5.44, "Lu": 5.44}, "method": "Learned potentials made this structure. NEP89 quenched the two films, and PET-MAD relaxed them, and then, with every mass set to 25 u, melted the middle of the stack at 5000 K, held it at 3200 K for 4.5 ps, cooled it to 1400 K in 9 ps and then to 100 K, and relaxed it. r²SCAN in VASP at 420 eV (PAW, Γ point, dipole correction) then relaxed it for up to 12 steps, towards 0.12 eV/Å. Atoms tagged 0 stayed where the potentials put them, and those tagged 2 moved as one body. A threshold shift is the vacuum step of a blank, which is the same stack with a layer of HfO₂, less this stack's. The learned potential is poor for open 4f shells, so it melted Y in place of Eu, and only the DFT relaxation tells the two apart. There Eu is trivalent, with its 4f electrons held in the core, so their levels are left out of the gap. Our DFT code has no PAW file of Eu, Gd or Yb with 4f in the core, so VASP calculated these cells. The undoped ones are our DFT code's. The blank's layer has as many cations as this one. What HSE06 adds to the blank is taken from a blank with eight. No cell was tested for whether bonds still join the silica to the hafnia.", "check_against_measurements": "At this dose the method failed its check. With La, Al and Y, mean shifts from the blank were 0.37 V off, where predicting no shift gives 0.29, though the three came out in the measured order. From the stack with no layer, which wasn't the check's zero, they were 0.20 V off. The measured values were interpolated or scaled from other doses, and the other elements and quantities are unchecked at this one. No measured shift was compared for Eu. No measured shift was compared for Lu.", "limits": "There is no silicon channel, gate metal or fixed charge, and the layer was put at the interface by hand. The potentials have no explicit long-range electrostatics. PET-MAD's energies favour large dipoles more than r²SCAN's do, so it probably exaggerates differences between layers. The slab's free faces can set its gap. The melt's height is fixed by an assumed volume for each oxide, which the added thickness mostly repeats.", "note": "This is one small glass. Its step scatters from glass to glass by 0.6 to 1.2 V, depending on the layer, so only the mean of many is a prediction. A state's shares are of its weight inside VASP's PAW spheres, and another division would give other shares.", "zero_of_the_shifts": "The blank only adds HfO₂ to HfO₂, which should shift nothing, yet its vacuum step lies 0.41 ± 0.05 V from that of the stack with no layer, for an unknown cause. So the zero of these shifts is unsure by about that much, and those from the blank were mostly more negative than the measured ones.", "threshold_shift_of_all_cells_V": {"mean": -0.545, "standard_error": 0.083, "cells": 128, "mean_from_the_stack_with_no_layer": -0.135}, "r2SCAN": {"vacuum_step_hafnia_less_silica_eV": -0.663, "slab_gap_eV": 4.144, "highest_filled_state_shares": {"Si": 0.01, "O": 0.94, "Hf": 0.0, "Eu": 0.04, "Lu": 0.01}, "lowest_empty_state_shares": {"Si": 0.27, "O": 0.45, "Hf": 0.02, "Eu": 0.07, "Lu": 0.19}, "threshold_shift_V": -0.765, "largest_force_left_eV_per_angstrom": 0.785, "dopants": {"Eu": {"effective_coordination_number": 6.1, "oxygen_bond_angstrom": 2.316, "share_of_its_oxygens_on_Si": 0.26, "share_of_its_oxygens_on_Hf": 0.63}, "Lu": {"effective_coordination_number": 5.38, "oxygen_bond_angstrom": 2.18, "share_of_its_oxygens_on_Si": 0.46, "share_of_its_oxygens_on_Hf": 0.43}}, "Si_O_Si_bridges": 41, "oxygens_on_one_Si": 14, "O_O_bonds": 0}, "structure_from_the_learned_potentials": {"cell_angstrom": [10.5, 10.5, 31.0], "elements": "Si Si O O O Si O Si Si O O Si O O Si O O O O O O Si O O Si Si Si Si O O O Si O O O O Si O Si O O O O O Si O O O Si O O Si O Si O O Si O O O Si O Si O O O O O Si O Si O O O O Hf O Hf O Hf O O Hf O Hf Hf O O Hf O O O Hf O Hf O Hf O O O Hf O Hf O Hf Hf O Hf O O O O O O O O O O O O Hf O O O O Hf Hf O O Hf O O O Hf Hf Hf O Hf O O Hf O O O Eu O O O O O O O Eu O Lu O Eu Eu O Eu Eu Lu O O Lu O O Lu O O O Lu Lu O", "tags": "011011000100011110110110101111011001110111111100100100111010000011000100212111112222122221121212211111221112212111212121221212121222212221112211111111111111111111111111111111", "positions_angstrom": [[5.265, 9.789, 6.468], [7.499, 5.839, 9.511], [8.971, 4.688, 18.272], [4.364, 3.748, 6.872], [8.586, 5.328, 10.642], [8.443, 8.418, 16.657], [2.082, 4.79, 7.523], [4.171, 7.804, 8.481], [0.012, 1.104, 7.194], [8.629, 9.5, 17.849], [4.382, 6.175, 8.2], [0.307, 8.926, 6.203], [2.952, 1.602, 7.678], [0.703, 4.937, 11.462], [9.008, 9.252, 11.294], [1.358, 5.528, 13.995], [8.806, 0.302, 10.849], [5.263, 8.869, 7.845], [3.291, 5.613, 12.411], [2.201, 3.291, 13.135], [6.665, 4.502, 8.993], [6.172, 7.981, 11.443], [1.798, 2.914, 9.439], [0.81, 10.486, 6.306], [9.94, 4.382, 10.587], [8.231, 9.89, 6.44], [5.564, 8.571, 16.446], [8.372, 1.784, 11.452], [2.481, 9.169, 11.994], [5.404, 9.433, 17.84], [0.596, 0.721, 8.693], [1.835, 4.744, 12.63], [1.971, 9.926, 21.906], [3.448, 6.298, 5.832], [4.139, 8.991, 5.542], [9.544, 2.887, 11.103], [3.545, 9.473, 10.817], [7.048, 2.388, 10.706], [2.056, 1.378, 9.011], [5.57, 4.796, 17.937], [9.331, 8.317, 10.016], [0.304, 0.126, 16.077], [6.559, 7.094, 10.096], [0.106, 2.361, 14.862], [1.233, 9.344, 13.016], [5.134, 9.313, 11.376], [1.498, 8.148, 5.412], [10.365, 4.466, 8.999], [1.058, 1.069, 15.014], [6.758, 9.815, 5.781], [2.825, 8.132, 7.622], [6.012, 3.347, 9.938], [8.307, 6.558, 8.292], [2.994, 7.885, 6.015], [3.642, 8.099, 9.952], [2.962, 0.316, 10.004], [4.913, 5.203, 12.329], [8.932, 0.849, 6.831], [5.281, 1.941, 21.207], [9.318, 9.075, 5.514], [3.603, 5.219, 7.092], [0.397, 2.699, 7.084], [4.455, 2.186, 7.479], [5.073, 0.924, 6.642], [5.15, 4.254, 11.01], [10.266, 9.082, 12.332], [5.297, 2.321, 8.878], [10.45, 8.149, 7.621], [1.056, 3.74, 8.193], [7.582, 8.692, 11.979], [9.045, 8.014, 8.451], [8.076, 9.159, 7.873], [2.009, 5.756, 25.528], [3.912, 7.288, 19.6], [9.004, 5.756, 25.525], [0.306, 5.681, 17.942], [7.119, 7.314, 19.508], [3.792, 5.949, 21.449], [1.926, 9.589, 17.819], [7.242, 0.831, 21.492], [8.998, 2.947, 25.584], [2.003, 0.506, 25.534], [0.256, 1.798, 25.162], [0.259, 0.544, 23.579], [7.317, 5.744, 17.935], [9.011, 9.635, 24.065], [9.009, 0.507, 25.536], [0.255, 3.27, 23.776], [3.756, 7.046, 25.161], [0.202, 4.551, 16.337], [8.969, 7.155, 21.547], [5.506, 8.196, 25.588], [7.196, 6.078, 21.48], [5.502, 0.506, 25.521], [0.287, 6.157, 21.468], [7.264, 0.539, 23.578], [2.007, 4.384, 24.057], [8.96, 9.963, 21.892], [8.958, 1.978, 21.739], [5.258, 2.086, 18.182], [5.576, 3.374, 19.751], [7.378, 2.2, 19.822], [9.002, 4.381, 24.059], [7.242, 5.792, 23.578], [1.899, 3.459, 20.035], [3.698, 0.7, 21.54], [1.974, 4.629, 18.311], [5.499, 4.386, 24.061], [2.009, 2.948, 25.585], [2.126, 1.942, 21.485], [2.006, 8.198, 25.586], [9.515, 7.231, 16.986], [2.064, 7.127, 21.548], [5.503, 9.905, 21.916], [7.261, 8.516, 23.776], [8.931, 4.643, 21.894], [5.502, 5.754, 25.539], [7.41, 4.837, 16.105], [3.744, 0.537, 23.573], [0.162, 10.123, 19.894], [5.507, 9.628, 24.057], [5.499, 2.946, 25.585], [0.132, 2.274, 19.948], [3.758, 8.513, 23.768], [7.112, 10.043, 19.936], [3.751, 1.797, 25.154], [8.986, 3.469, 20.233], [3.754, 3.26, 23.76], [5.504, 7.253, 21.583], [7.256, 7.046, 25.162], [0.259, 8.516, 23.766], [0.261, 5.794, 23.574], [7.249, 3.266, 23.766], [0.218, 0.844, 21.513], [0.259, 7.05, 25.156], [2.008, 9.634, 24.059], [3.761, 5.79, 23.577], [5.486, 8.691, 20.092], [7.164, 4.736, 19.914], [5.539, 4.7, 21.923], [7.252, 1.8, 25.157], [9.012, 8.196, 25.588], [2.017, 4.637, 21.879], [2.334, 1.895, 18.716], [7.226, 0.882, 17.976], [7.079, 1.81, 15.812], [9.126, 1.904, 17.756], [8.051, 1.501, 12.99], [1.262, 0.349, 13.582], [4.407, 7.488, 16.212], [5.435, 4.482, 13.649], [0.244, 7.296, 19.546], [9.008, 3.271, 16.109], [3.826, 4.418, 20.005], [0.764, 8.558, 16.289], [5.539, 6.775, 12.36], [5.621, 3.775, 15.651], [3.639, 5.888, 17.817], [1.585, 8.372, 14.298], [3.627, 0.59, 17.66], [2.001, 8.693, 19.946], [2.992, 6.677, 14.686], [1.81, 6.795, 16.78], [3.876, 10.063, 19.872], [0.441, 0.883, 18.171], [5.796, 9.613, 15.258], [8.706, 9.118, 15.25], [8.958, 8.698, 20.02], [0.218, 4.755, 20.015], [6.968, 7.642, 16.73], [3.627, 4.832, 15.78], [1.826, 3.727, 15.238], [7.455, 0.186, 14.471], [2.46, 1.564, 15.753]]}, "structure_after_r2SCAN": {"cell_angstrom": [10.5, 10.5, 31.0], "elements": "Si Si O O O Si O Si Si O O Si O O Si O O O O O O Si O O Si Si Si Si O O O Si O O O O Si O Si O O O O O Si O O O Si O O Si O Si O O Si O O O Si O Si O O O O O Si O Si O O O O Hf O Hf O Hf O O Hf O Hf Hf O O Hf O O O Hf O Hf O Hf O O O Hf O Hf O Hf Hf O Hf O O O O O O O O O O O O Hf O O O O Hf Hf O O Hf O O O Hf Hf Hf O Hf O O Hf O O O Eu O O O O O O O Eu O Lu O Eu Eu O Eu Eu Lu O O Lu O O Lu O O O Lu Lu O", "tags": "011011000100011110110110101111011001110111111100100100111010000011000100212111112222122221121212211111221112212111212121221212121222212221112211111111111111111111111111111111", "positions_angstrom": [[5.265, 9.789, 6.468], [7.453, 5.863, 9.492], [7.959, 5.112, 18.077], [4.364, 3.748, 6.872], [8.524, 5.365, 10.632], [7.575, 8.686, 16.288], [2.082, 4.79, 7.523], [4.171, 7.804, 8.481], [0.012, 1.104, 7.194], [7.743, 9.72, 17.52], [4.382, 6.175, 8.2], [0.307, 8.926, 6.203], [2.952, 1.602, 7.678], [0.626, 4.916, 11.335], [8.854, 9.307, 11.288], [0.943, 5.799, 13.711], [8.543, 0.373, 10.969], [5.263, 8.869, 7.845], [3.086, 5.709, 12.317], [1.981, 3.476, 13.272], [6.665, 4.502, 8.993], [6.07, 7.957, 11.418], [1.802, 2.913, 9.434], [0.81, 10.486, 6.306], [9.84, 4.38, 10.544], [8.231, 9.89, 6.44], [4.703, 8.774, 16.148], [8.191, 1.884, 11.533], [2.37, 9.23, 11.958], [4.547, 9.727, 17.464], [0.596, 0.721, 8.693], [1.642, 4.834, 12.578], [0.894, 10.259, 21.51], [3.448, 6.298, 5.832], [4.139, 8.991, 5.542], [9.39, 2.908, 11.087], [3.489, 9.498, 10.824], [6.865, 2.479, 10.801], [2.056, 1.378, 9.011], [4.562, 5.024, 17.686], [9.253, 8.4, 10.008], [-0.36, 0.377, 15.502], [6.477, 7.104, 10.05], [-0.438, 2.703, 14.355], [1.079, 9.595, 12.899], [5.062, 9.352, 11.45], [1.498, 8.148, 5.412], [10.365, 4.466, 8.999], [0.511, 1.428, 14.62], [6.758, 9.815, 5.781], [2.825, 8.132, 7.622], [5.905, 3.412, 9.928], [8.307, 6.558, 8.292], [2.994, 7.885, 6.015], [3.654, 8.128, 9.955], [2.963, 0.341, 10.001], [4.691, 5.224, 12.246], [8.932, 0.849, 6.831], [4.205, 2.217, 20.765], [9.318, 9.075, 5.514], [3.603, 5.219, 7.092], [0.397, 2.699, 7.084], [4.455, 2.186, 7.479], [5.073, 0.924, 6.642], [4.95, 4.345, 10.874], [10.133, 9.195, 12.271], [5.297, 2.321, 8.878], [10.45, 8.149, 7.621], [1.056, 3.74, 8.193], [7.465, 8.659, 11.943], [9.045, 8.014, 8.451], [8.076, 9.159, 7.873], [0.909, 6.098, 25.118], [2.888, 7.564, 19.34], [7.904, 6.098, 25.114], [-0.752, 5.898, 17.494], [6.049, 7.615, 19.204], [2.694, 6.241, 21.089], [0.925, 9.854, 17.464], [6.182, 1.156, 21.093], [7.898, 3.289, 25.174], [0.903, 0.848, 25.124], [-0.844, 2.14, 24.752], [-0.84, 0.886, 23.168], [6.287, 5.954, 17.566], [7.911, 9.977, 23.654], [7.909, 0.849, 25.126], [-0.845, 3.612, 23.366], [2.657, 7.388, 24.75], [-1.004, 4.858, 15.845], [7.882, 7.469, 21.193], [4.406, 8.538, 25.177], [6.123, 6.419, 21.095], [4.402, 0.848, 25.11], [-0.811, 6.444, 21.063], [6.164, 0.881, 23.168], [0.907, 4.726, 23.647], [7.886, 10.295, 21.503], [7.894, 2.308, 21.349], [4.311, 2.437, 17.715], [4.551, 3.693, 19.386], [6.374, 2.522, 19.401], [7.902, 4.723, 23.648], [6.142, 6.134, 23.168], [0.84, 3.679, 19.643], [2.595, 1.017, 21.133], [0.852, 4.623, 17.695], [4.4, 4.728, 23.651], [0.909, 3.29, 25.175], [0.994, 2.257, 21.14], [0.907, 8.54, 25.176], [8.724, 7.567, 16.452], [0.964, 7.397, 21.207], [4.424, 10.239, 21.544], [6.161, 8.858, 23.365], [7.916, 4.977, 21.5], [4.402, 6.096, 25.129], [6.448, 4.838, 15.927], [2.644, 0.879, 23.163], [-0.927, 10.442, 19.488], [4.407, 9.97, 23.647], [4.399, 3.288, 25.175], [-0.979, 2.551, 19.463], [2.658, 8.855, 23.357], [6.081, 10.333, 19.586], [2.652, 2.139, 24.744], [7.95, 3.822, 19.862], [2.654, 3.602, 23.35], [4.449, 7.569, 21.292], [6.156, 7.388, 24.752], [-0.84, 8.858, 23.355], [-0.839, 6.136, 23.163], [6.149, 3.608, 23.356], [-0.887, 1.167, 21.099], [-0.841, 7.392, 24.746], [0.908, 9.976, 23.649], [2.661, 6.132, 23.166], [4.461, 8.972, 19.807], [6.115, 5.018, 19.604], [4.422, 5.001, 21.506], [6.152, 2.142, 24.746], [7.912, 8.538, 25.178], [0.969, 4.925, 21.501], [1.353, 2.021, 18.531], [6.324, 1.147, 17.551], [6.009, 1.809, 15.329], [8.236, 2.124, 17.023], [7.771, 1.744, 13.086], [1.078, 0.653, 13.273], [3.558, 7.66, 16.101], [5.137, 4.392, 13.506], [-0.886, 7.556, 19.194], [8.037, 3.278, 15.171], [2.702, 4.693, 19.59], [0.017, 8.798, 15.919], [5.388, 6.766, 12.294], [4.571, 3.732, 15.559], [2.612, 6.092, 17.609], [1.322, 8.683, 14.219], [2.719, 0.827, 17.332], [0.931, 8.965, 19.586], [2.584, 6.904, 14.347], [0.819, 6.989, 16.585], [2.88, 10.318, 19.516], [-0.531, 1.135, 17.726], [4.819, 9.632, 14.805], [7.643, 9.47, 14.898], [7.907, 8.986, 19.676], [-0.724, 5.023, 19.622], [6.119, 7.858, 16.414], [2.823, 5.149, 15.514], [0.897, 4.156, 15.22], [6.404, 0.295, 13.981], [1.732, 1.97, 15.603]]}, "run_times": ["melt and quench of 2 cells with the learned potential PET-MAD, 64 runs (174 atoms): 2,977 to 5,186 s each on 4 vCPUs (AMD EPYC, Intel Xeon).", "r²SCAN relaxation in VASP, 128 runs (174 atoms): 2,202 to 7,858 s each on 16 vCPUs (AMD EPYC, Intel Xeon).", "HSE06 single point in VASP, 4 runs (174 atoms): 1,638 to 2,605 s each on 16 vCPUs (AMD EPYC, Intel Xeon)."]}